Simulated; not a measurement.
{"formula": "GdRu2Al10", "space_group": "Cmcm", "property": "electric field gradients and quadrupole couplings", "method": {"name": "r²SCAN", "program": "dft", "known_error": "In our tests on 74 crystals, none a known magnet or with a U, 83 quadrupole couplings lay typically 10% from the measured ones, but small ones can be far off, and in four salts with nearly degenerate d orbitals Fe's Mössbauer splittings were mostly 1.6 to 3 times too large."}, "notes": ["The gradients are for atoms at rest. Vzz is the tensor's principal value of largest size. A coupling is the size of eQVzz/h, for the isotope's tabulated quadrupole moment Q (Stone, IAEA, INDC(NDS)-0833, 2021). A site's number counts its element's sites in the structure's order.", "Spin–orbit coupling is left out, which can move the gradients at and beside Gd. In our tests it moved some heavy elements' by next to nothing, and Bi's in Bi₂Se₃ by over half.", "The gradient at Gd is less sure than the known error says: in our tests on three metals, Gd's was 0.4 to 1.6 times the measured one.", "The gradients are those of the magnetic state, whose order, uneven filling of the orbitals or slight distortion can give a site a gradient or an asymmetry that the structure's symmetry forbids. Where it makes a site's atoms differ, the largest is given. An NQR line leaves out the hyperfine field of that order, which would split it.", "The remaining notes are on the crystal's structure and ground state.", "r²SCAN can choose the wrong magnetic order in a metal."], "caution": "Some of these results are doubtful; see the notes after them.", "values": {"sites": {"Gd": {"Vzz_1e21_V_per_m2": -2.06, "asymmetry": 0.87, "isotope": "155Gd", "quadrupole_coupling_size_MHz": 63.1, "highest_NQR_line_MHz": 35.3}, "Ru": {"Vzz_1e21_V_per_m2": 2.05, "asymmetry": 0.31, "isotope": "101Ru", "quadrupole_coupling_size_MHz": 22.8, "highest_NQR_line_MHz": 6.72}, "Al1": {"Vzz_1e21_V_per_m2": -4.04, "asymmetry": 0.01, "Vzz_axis": "along b (towards a neighbouring Ru)", "isotope": "27Al", "quadrupole_coupling_size_MHz": 14.3, "highest_NQR_line_MHz": 4.3}, "Al2": {"Vzz_1e21_V_per_m2": 2.48, "asymmetry": 0.17, "Vzz_axis": "at 84° to its shortest bond (to Ru)", "isotope": "27Al", "quadrupole_coupling_size_MHz": 8.79, "highest_NQR_line_MHz": 2.62}, "Al3": {"Vzz_1e21_V_per_m2": 3.18, "asymmetry": 0.09, "Vzz_axis": "at 45° to its shortest bond (to Al)", "isotope": "27Al", "quadrupole_coupling_size_MHz": 11.3, "highest_NQR_line_MHz": 3.38}, "Al4": {"Vzz_1e21_V_per_m2": 0.59, "asymmetry": 0.91, "Vzz_axis": "along b", "isotope": "27Al", "quadrupole_coupling_size_MHz": 2.1, "highest_NQR_line_MHz": 0.564}, "Al5": {"Vzz_1e21_V_per_m2": 2.97, "asymmetry": 0.64, "Vzz_axis": "along a", "isotope": "27Al", "quadrupole_coupling_size_MHz": 10.5, "highest_NQR_line_MHz": 2.96}}}, "structure": {"cell": {"a": 9.032, "b": 10.213, "c": 9.096}, "sites": [["Gd", "4c", 0, 0.1258, 0.25], ["Ru", "8d", 0.25, 0.25, 0], ["Al", "8e", 0.2263, 0, 0], ["Al", "8f", 0, 0.1587, 0.6004], ["Al", "8f", 0, 0.377, 0.0503], ["Al", "8g", 0.1497, 0.6304, 0.25], ["Al", "8g", 0.2258, 0.3646, 0.25]], "relaxed_in": "r²SCAN", "starting_structure": "a calculated one from the Materials Project"}, "ground_state": {"method": "r²SCAN", "program": "dft", "energy_above_hull_meV_per_atom": 0, "magnetic_order": "antiferromagnetic"}, "notes_on_the_results": {"notes": ["By Löwdin's projections, Al1's p orbital along the axis of Vzz holds 0.81 electrons, and the two across it 0.65 each on average; Al3's p orbital along the axis of Vzz holds 0.61 electrons, and the two across it 0.76 each on average; Al5's p orbital along the axis of Vzz holds 0.65 electrons, and the two across it 0.78 each on average. These counts move charge from anions to cations, so they compare only between sites with like neighbours, and to about 0.03 electron. In our tests an imbalance of under 0.2 electron followed the gradient poorly.", "At Gd and Ru, a coarser mesh of k-points may change the gradient by up to a quarter, or by 0.04 × 10²¹ V/m² where it is small.", "Where the asymmetry is near 1, Vzz's sign and axis say little."]}, "run_times": {"this_property": ["r²SCAN single point with electric field gradients, 4 runs (52 atoms, spin-polarised): from 7.9 min to 31 min (both of those: 128 k-points) on 32 vCPUs, summing to 66 min.", "r²SCAN single point (52 atoms, 120 k-points, spin-polarised): 5.9 min on 16 vCPUs (AMD EPYC).", "Together these used 37 vCPU-hours."]}}